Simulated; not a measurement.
{"series": "MoCl* → Mo* + Cl* on Mo(110)", "what_changes": "the layer that covers the face", "about": "These values are gathered from the members' own records, and the series may have further members that aren't given here. A pair of members is compared in the methods that have both. The methods disagree on it if two put it in opposite orders, each by more than any stated margin, and it's otherwise too close to tell if one is within that margin. Signs are counted likewise. A percentage is null where the mean size is within the margin. Agreement between methods doesn't show that they're right.", "quantities": [{"quantity": "the top above the reactants, in eV", "methods_and_checks": ["Plane-wave PAW DFT. rev-vdW-DF2 made the structures and vibrations, from starts that learned potentials proposed, and r²SCAN+rVV10, optB88-vdW and RPBE are single points on those structures. optB88-vdW is close kin to rev-vdW-DF2, so their agreement shows little. RPBE has no dispersion, so it binds large fragments too weakly, to the slab and to each other. A star marks what is adsorbed. Energies are electronic, with no zero-point energy unless they say so. PET-MAD ran with D3 dispersion. A covered cell keeps its whole layer, and no barrier to getting through that is counted. Against 15 barriers of small molecules on Ru, Rh, Ir and NiAl, derived from measurements (three are those of functionals that match molecular beams, one of them RPBE), the mean absolute error was 0.41 eV (46% of the mean size) in rev-vdW-DF2, 0.50 (55%) in r²SCAN+rVV10, 0.35 (39%) in optB88-vdW and 0.16 (18%) in RPBE. On average rev-vdW-DF2 put the 7 from the gas 0.56 eV (77%) too low, the 5 splittings on the surface 0.29 eV (31%) too low and the 3 recombinations 0.28 eV (22%) too high. In rev-vdW-DF2, 29 differences between them of over 0.2 eV (0.87 on average) were 58% off, and 86% had the right sign. So rev-vdW-DF2 missed our pass mark (0.2 eV and 25%, with differences under 50% off and 85% right in sign). RPBE met it. Trends between faces are barely tested. No measured case had a halogen, a precursor or a large ligand, or was on Mo or a silicide. That check is of clean faces. Among spectators only two values were checked, water's binding among O on Ru and CO's barrier to burning among O on Rh (with 0.44 of a layer, against the measured 0.5), and the mean absolute error was 0.18 eV (20% of the mean size) in rev-vdW-DF2, 0.33 (37%) in r²SCAN+rVV10, 0.18 (21%) in optB88-vdW and 0.27 (30%) in RPBE. These are too few for a pass."], "members": [{"member": "none", "rev-vdW-DF2": 0.09, "r²SCAN+rVV10": 0.08, "optB88-vdW": 0.09, "RPBE": 0.14}, {"member": "I*, 7 in the cell, or 6.2 a nm²", "note": "Its own record lists doubts.", "rev-vdW-DF2": 0.62, "r²SCAN+rVV10": 0.64, "optB88-vdW": 0.64, "RPBE": 0.81}, {"member": "Si*, 16 in the cell, or 14.3 a nm²", "note": "Its own record lists doubts.", "rev-vdW-DF2": 0.6, "r²SCAN+rVV10": 0.53, "optB88-vdW": 0.66, "RPBE": 0.68}, {"member": "B*, 26 in the cell, or 23.2 a nm²", "rev-vdW-DF2": 1.87, "r²SCAN+rVV10": 2.02, "optB88-vdW": 1.9, "RPBE": 2.11}], "agreement": {"margin": 0.05, "all methods but RPBE": {"on_each_member's_sign": {"agree": 4, "disagree": 0}, "on_each_pair's_order": {"agree": 5, "disagree": 0, "too_close_to_tell": 1}}, "all methods": {"on_each_member's_sign": {"agree": 4, "disagree": 0}, "on_each_pair's_order": {"agree": 5, "disagree": 0, "too_close_to_tell": 1}}, "r²SCAN+rVV10 against rev-vdW-DF2": {"on_each_member's_sign": {"agree": 4, "disagree": 0}, "on_each_pair's_order": {"agree": 5, "disagree": 0, "too_close_to_tell": 1}, "mean_difference": 0.0225, "mean_absolute_difference_as_percent_of_the_mean_size": 7.9, "mean_absolute_difference_in_changes_between_members_as_percent_of_their_mean_size": 12.9}, "optB88-vdW against rev-vdW-DF2": {"on_each_member's_sign": {"agree": 4, "disagree": 0}, "on_each_pair's_order": {"agree": 5, "disagree": 0, "too_close_to_tell": 1}, "mean_difference": 0.0275, "mean_absolute_difference_as_percent_of_the_mean_size": 3.5, "mean_absolute_difference_in_changes_between_members_as_percent_of_their_mean_size": 3.5}, "RPBE against rev-vdW-DF2": {"on_each_member's_sign": {"agree": 4, "disagree": 0}, "on_each_pair's_order": {"agree": 5, "disagree": 0, "too_close_to_tell": 1}, "mean_difference": 0.14, "mean_absolute_difference_as_percent_of_the_mean_size": 17.6, "mean_absolute_difference_in_changes_between_members_as_percent_of_their_mean_size": 12.7}}}]}